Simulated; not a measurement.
{"formula": "FrNH2", "space_group": "P2_1/m", "property": "refractive index and optical absorption", "method": {"name": "r²SCAN by independent particles, moved to HSE06's gap, without excitons, local fields, phonons or spin–orbit coupling", "program": "dft", "known_error": "In our tests on 54 crystals with direct gaps over 1.2 eV, it missed the refractive index measured below the gap by 3% on average, while Abbe numbers were about a quarter too high, and absorption near the edge was often only half the measured."}, "notes": ["Local fields would lower the index and the absorption most for light polarised perpendicular to its chains.", "The onsets share the error of HSE06's gap. In our tests on 150 semiconductors to which it gave 1 to 4 eV, HSE06 missed the measured gap by 0.3 eV on average, and was up to about 1 eV too narrow in ionic ones.", "The remaining notes are on the crystal's structure and ground state.", "Nearly all the compounds of Fr from which the hull is built are copies of like elements' compounds, so a missing competing phase is likelier than usual.", "The gap in r²SCAN is typically 20 to 30% too narrow, by our tests."], "values": {"refractive_index_at_long_wavelengths": 1.71, "electronic_permittivity": 2.93, "refractive_index_at_589_nm": 1.75, "refractive_index_at_589_nm_by_polarisation": {"along b": 1.7, "at 38° from c": 1.74, "at 26° from a": 1.82}, "birefringence_at_long_wavelengths": 0.077, "birefringence_at_589_nm": 0.118, "abbe_number": null, "onset_of_direct_absorption_at_1_per_μm_eV": 2.99, "onset_above_band_gap_eV": 0.32, "onset_of_direct_absorption_at_10_per_μm_eV": 4.77, "direct_absorption_at_589_nm_per_μm": 0, "efficiency_of_an_ideal_solar_cell_0.5_μm_thick_by_direct_absorption_percent": 4.0}, "structure": {"cell": {"a": 5.276, "b": 4.35, "c": 6.84, "beta": 101.99}, "sites": [["Fr", "2e", 0.1828, 0.25, 0.2924], ["N", "2e", 0.2721, 0.25, 0.7785], ["H", "4f", 0.358, 0.0682, 0.8621]], "relaxed_in": "r²SCAN", "starting_structure": "a guess, made by putting other elements into another crystal's structure, with its cell estimated from like compounds, by learned potentials and a fit to DFT's volumes"}, "ground_state": {"method": "r²SCAN", "program": "dft", "energy_above_hull_meV_per_atom": 0, "magnetic_order": "none"}, "notes_on_the_results": {"notes": ["Every transition is moved up by 0.73 eV, which makes the least direct gap 2.67 eV, as in HSE06. That is also its band gap.", "The transition across r²SCAN's least direct gap, at Γ, is forbidden or nearly so: its Kane energy 2|p|²/m is under 0.01 eV. The first transition at that point whose mean Kane energy is 1 eV or more lies 0.28 eV higher.", "Direct absorption that is under 1 per μm, but can still matter in a thick piece, begins at the least direct gap of 2.67 eV.", "Some polarisation reaches 1 per μm at 2.95 eV, and at 4.07 eV all of them do, a spread of 1.12 eV. The first polarisation lies at 29° from a and the last along b, 90° apart.", "Up to 10 eV, the mean ε₂, smoothed by 0.1 eV, has peaks of 1.6 at 5.6 eV, 1.8 at 7.5 eV and 1.7 at 8.4 eV.", "The mean index rises by 0.0390 from 656 to 486 nm, for an Abbe number of 19.3, which doesn't count, since the crystal absorbs at or near those wavelengths.", "Sunlight (AM1.5G) offers 4.3 mA/cm² above the band gap of 2.67 eV, of which a film 500 nm thick on a mirror, with no reflection at its front, absorbs 1.8. With only the radiative loss of a perfect absorber with that gap, a film's efficiency would be 4.0%."]}, "run_times": {"this_property": ["HSE06 single point (8 atoms, 64 k-points): 7 s on 16 vCPUs (Intel Xeon).", "r²SCAN single point with independent-particle optics, 2 runs (8 atoms, 120 k-points): 6 s (1 k-point for the optics, 14 empty bands) and 9.8 min (31 empty bands, k·p interpolation between the k-points) on 4 vCPUs.", "Together these used 42 vCPU-minutes."]}}